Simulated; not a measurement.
{"formula": "TiTaSbO6", "space_group": "P-31c", "property": "band gap", "method": {"name": "HSE06, without phonons or spin–orbit coupling, but for the values that name the coupling", "program": "dft", "known_error": "In our tests on 31 oxides and halides of Zn, Cd, Ga, In, Ge, Sn or Sb, HSE06's gap was nearly always narrower than the measured one, by 0.55 eV on average."}, "notes": ["The change that spin–orbit coupling makes to the gap is from HSE06 made self-consistent with it."], "structure": {"cell": {"a": 5.19, "c": 9.611}, "sites": [["Ti", "2c", "1/3", "2/3", 0.25], ["Ta", "2d", "2/3", "1/3", 0.25], ["Sb", "2b", 0, 0, 0], ["O", "12i", 0.0031, 0.3647, 0.1384]], "relaxed_in": "r²SCAN", "starting_structure": "a calculated one from the Alexandria database"}, "values": {"band_gap_eV": 1.89, "gap_type": "indirect", "valence_top_at": "Γ", "conduction_bottom_at": "M", "least_direct_gap_eV": 2.23, "least_direct_gap_at": "Γ", "band_gap_with_spin_orbit_eV": 1.87, "least_direct_gap_with_spin_orbit_eV": 2.16}, "ground_state": {"method": "r²SCAN", "program": "dft", "energy_above_hull_meV_per_atom": 107, "band_gap_eV": 1.11, "band_gap_with_spin_orbit_eV": 1.09, "magnetic_order": "none"}, "notes_on_the_results": {"notes": ["The remaining notes are on the crystal's structure and ground state.", "Another structure of this formula, one from the Materials Project in space group P-1, lies 99 meV per atom below the crystal."]}, "run_times": {"this_property": ["HSE06 single point with band energies (18 atoms, 75 k-points, bands at 3 k-points): 33 s on 16 vCPUs (AMD EPYC).", "HSE06 single point (18 atoms, 32 k-points): 13 s on 16 vCPUs (AMD EPYC).", "HSE06+SOC single point (18 atoms, 32 k-points): 91 s on 16 vCPUs (AMD EPYC).", "Together these used 37 vCPU-minutes."]}}